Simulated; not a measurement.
{"formula": "ScHfPd2", "space_group": "Fm-3m", "property": "plasma frequency and Fermi velocity", "method": {"name": "r²SCAN", "program": "The DFT code and BoltzTraP2 26.3.1", "known_error": "In our tests on 28 metals, its plasma frequencies missed the measured ones by 13% in the median and were mostly too high, most of all in the magnets Fe and FeSn, at 1.7 and 2.6 times the measured."}, "notes": ["BoltzTraP2 interpolated the bands from 256 irreducible k-points. The sums over the Fermi surface are at 300 K, without spin–orbit coupling. The plasma frequency is Drude's, unscreened. All electrons are taken to have one mean free path λ, which isn't calculated. Correlations that make electrons heavier are left out."], "structure": {"cell": {"a": 6.606}, "sites": [["Sc", "4a", 0, 0, 0], ["Hf", "4b", 0.5, 0.5, 0.5], ["Pd", "8c", 0.25, 0.25, 0.25]], "relaxed_in": "r²SCAN", "starting_structure": "a calculated one from the Alexandria database"}, "values": {"plasma_frequency_eV": 6.1, "rms_fermi_velocity_1e5_m_per_s": 5.63, "resistivity_times_mean_free_path_1e-16_ohm_m2": 7.86}, "ground_state": {"method": "r²SCAN", "program": "dft", "energy_above_hull_meV_per_atom": 51, "magnetic_order": "none"}, "notes_on_the_results": {"notes": ["On their own k-mesh, these sums have 0.81 states per eV and atom at the Fermi level."]}, "run_times": {"this_property": ["r²SCAN single point with band energies, 5 runs (4 atoms, 9×9×9 k-mesh): from 6 s (bands at 45 k-points) to 32 s (bands at 320 k-points) on 4 vCPUs (Intel Xeon), summing to 89 s.", "BoltzTraP2, band interpolation and Boltzmann transport, 3 runs (4 atoms, 4 bands): from 9 s (45 irreducible k-points) to 11 s (256 irreducible k-points) on 4 vCPUs (AMD EPYC), summing to 29 s.", "Together these used 7.9 vCPU-minutes."]}}